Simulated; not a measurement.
{"formula": "KNaTlF5", "space_group": "C2/c", "property": "effective masses", "method": {"name": "r²SCAN without spin–orbit coupling or phonons, as the bare bands' conductivity masses, averaged over each edge's carriers at 300 K", "program": "The DFT code and BoltzTraP2 26.3.1", "known_error": "We have no test on bands as narrow as its holes', whose masses depend strongly on the functional, and whose real carriers often hop as small polarons, while in our tests the electrons' masses of 12 semiconductors were 8% off HSE06's."}, "notes": ["A carrier's mass is the harmonic mean over directions.", "The distance to the next band is the least at one k-point, among the states within 0.1 eV of the edge.", "Spin–orbit coupling on its heavy atoms can change the masses markedly.", "Values are capped at 50 mₑ. A heavier mass is only rough, and the interpolation's noise can make it far too light.", "Coordinates of k are in the reciprocal axes of the conventional cell.", "The remaining notes are on the crystal's structure and ground state.", "The gap of a halide in r²SCAN is typically 25 to 35% too narrow, by our tests."], "values": {"electron_mass_mₑ": 0.86, "electron_masses_by_direction_mₑ": {"at 9° from c": 0.75, "at 9° from the normal to the bc plane": 0.91, "along b": 0.94}, "electron_density_of_states_mass_mₑ": 0.84, "effective_density_of_conduction_states_at_300_K_per_cm3": 1.9e+19, "conduction_bottom_at": "Γ", "distance_to_the_next_conduction_band_eV": 1.49, "hole_mass_mₑ": 7.8, "hole_masses_by_direction_mₑ": {"along a": 3.9, "along b": 7.8, "normal to the ab plane": "over 50"}, "hole_density_of_states_mass_mₑ": 13, "effective_density_of_valence_states_at_300_K_per_cm3": 1.2e+21, "valence_top_at": "zone-boundary point k = (0.5, 0.5, 0)", "distance_to_the_next_valence_band_eV": 0.0}, "structure": {"cell": {"a": 7.053, "b": 10.54, "c": 8.089, "beta": 108.96}, "sites": [["K", "4e", 0, 0.3419, 0.25], ["Na", "4e", 0, 0.6787, 0.25], ["Tl", "4a", 0, 0, 0], ["F", "4e", 0, 0.0876, 0.25], ["F", "8f", 0.1064, 0.184, 0.6026], ["F", "8f", 0.191, 0.449, 0.945]], "relaxed_in": "r²SCAN", "starting_structure": "a calculated one from the Alexandria database"}, "ground_state": {"method": "r²SCAN", "program": "dft", "energy_above_hull_meV_per_atom": 54, "magnetic_order": "none"}, "notes_on_the_results": {"notes": ["Holes, whose edge lies at the zone-boundary point k = (0.5, 0.5, 0): 3.88 mₑ along a, 7.84 along b and 980 normal to the ab plane, with a harmonic mean of 7.77. Their density-of-states mass, with all bands and valleys, is 13.3 mₑ. At the edge's own wavevector, the next band lies 0.11 eV lower. Among the states within 0.1 eV of the edge, that vertical distance falls to zero."]}, "run_times": {"this_property": ["r²SCAN single point with band energies, 5 runs (16 atoms, 30 k-points): from 6 s (bands at 60 k-points) to 42 s (bands at 320 k-points) on 16 vCPUs (Intel Xeon), summing to 1.7 min.", "BoltzTraP2, band interpolation and Boltzmann transport (16 atoms, 4 bands, 469 irreducible k-points): 4 s on 4 vCPUs (Intel Xeon).", "Together these used 27 vCPU-minutes."]}}